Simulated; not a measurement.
{"material": "amorphous Si₇₄H₂₆ at 1.964 g/cm³", "family": "covalent amorphous films", "design": {"base": "Si", "second": "H", "second_percent": 26, "third": null, "third_percent": 0, "fourth": null, "fourth_percent": 0, "packing": 89}, "nominal_atomic_percent": {"H": 26.0, "Si": 74.0}, "method": "Learned potentials (NEPs) cooled 6 melts of about 123 atoms (starting temperature 2100 to 2300 K) at 4.8 to 300 K/ps, at the design's density. Of several coolings of each, the amorphous one of lowest energy was annealed by the learned potential PET-MAD. The amorphous ones were 6 from NEP89. r²SCAN+rVV10 then relaxed each glass's atoms at 0 K. Springs hindered gas molecules from forming while it was hot, and where there is Si they also hinder any O from bonding to C or H. The density is an input. So fast a quench leaves far more dangling bonds than a real film has, and the composition may really crystallise or unmix. VASP then calculated the cells in r²SCAN+rVV10 at one k-point, without spin. A cell counts as relaxed if no force is over 0.15 eV/Å. A learned potential proposes how the ions follow a strain or a field, and directions in which it slides are pinned. That can leave one cell's modulus a fifth too high. The moduli are Voigt's averages, an upper bound. Neighbours are counted within 0.4 Å of the sum of their covalent radii but not across four-membered rings, and their means are over the atoms other than hydrogen. The mean bond length averages each kind of bond's median, and leaves out bonds to hydrogen. The formation energy is from the elements' crystals and molecules, whose runs had their own cutoff and k-meshes, with no correction. The electrons' responses are plain r²SCAN's. The spectrum is of independent electrons on a finer mesh, with the empty bands raised by HSE06's shift. The index is at 633 nm, from ε∞ in a finite field, with that spectrum's dispersion. A defect's absorption can pull a cell's index below √ε∞.", "check_against_measurements": {"summary": "Against measurements on deposited films, at their measured densities, this method's mean error, and its root-mean-square error in a change, were: Young's modulus 15% high and 31% (9 cases, and 4 with no value); index 31% high and 76% (10 cases, and 7 with no value); dielectric constant κ 4% low and 23% (13 cases, and 1 with no value). Over amorphous materials of all sorts, they were 1% high and 2% for 50 bond lengths, and 1% high and 13% for 53 coordination numbers. The index did no better than predicting no change. No formation energy or thermal conductivity was compared.", "properties": {"Young's modulus": {"bar": "missed, with an error in a change of 31%, against a bar of 22% and 143% for predicting no change", "least_change_taken_as_resolved": "37%"}, "dielectric constant κ": {"bar": "missed, with an error in a change of 23%, against a bar of 15% and 40% for predicting no change", "least_change_taken_as_resolved": "27%"}, "mean bond length": {"bar": "missed, with an error in a change of 2.7% among films, against a bar of 2% and 22% for predicting no change", "least_change_taken_as_resolved": "4%"}, "mean coordination number": {"bar": "missed, with an error in a change of 13% (15% among films), against a bar of 10% and 69% for predicting no change", "least_change_taken_as_resolved": "17%"}}, "failed": {"refractive index": "an error in a change of 76%, against a bar of 3.5% and 18% for predicting no change"}}, "caution": "Some of these results are doubtful; see the notes after them.", "density_g_per_cm3": {"mean": 1.964, "standard_error": 0.0, "cells": 6}, "youngs_modulus_gpa": {"mean": 70.314, "standard_error": 1.992, "cells": 6}, "mean_coordination": {"mean": 3.991, "standard_error": 0.016, "cells": 6}, "mean_bond_length_angstrom": {"mean": 2.348, "standard_error": 0.003, "cells": 6}, "formation_energy_ev_per_atom": {"mean": 0.212, "standard_error": 0.005, "cells": 6}, "pressure_gpa": {"mean": 0.727, "standard_error": 0.325, "cells": 6}, "reuss_lower_bound_on_youngs_modulus_gpa": 66.171, "neighbours": {"H": {"Si": {"number": 1.016, "median_distance_angstrom": 1.493}}, "Si": {"H": {"number": 0.357, "median_distance_angstrom": 1.493}, "Si": {"number": 3.634, "median_distance_angstrom": 2.348}}}, "notes_on_the_results": {"remarks": ["Cell 1 gave no response to a field. Its gap in r²SCAN is under 0.25 eV, which is too narrow for a finite field.", "Cell 2 gave no response to a field. Its gap in r²SCAN is under 0.25 eV, which is too narrow for a finite field.", "Cell 3 gave no response to a field. Its gap in r²SCAN is under 0.25 eV, which is too narrow for a finite field.", "Cell 4's response to a field is kept, but is doubtful. Its gap in r²SCAN is under 0.25 eV on the spectrum's finer mesh, and defect levels often inflate such a cell's ε∞, which here is 10.9.", "HSE06's highest filled and lowest empty levels at Γ, which may be a defect's, lie 0.28, 0.13, 0.11, 0.54 eV apart in the cells. It puts the six levels on each side of the gap 0.36 eV further apart, on average, than r²SCAN does."]}, "run_times": ["melt and quenches on learned NEPs in LAMMPS, and an anneal on PET-MAD-S 1.6, 6 runs (123 atoms): 5,566 to 6,743 s each on 4 vCPUs (AMD EPYC).", "r²SCAN+rVV10 relaxation in VASP, 6 runs (123 atoms): 261 to 683 s each on 16 vCPUs (AMD EPYC, Intel Xeon).", "r²SCAN response to a field in VASP, with no result, 3 runs: 70 to 120 s each on 16 vCPUs (AMD EPYC).", "r²SCAN+rVV10 elastic constants in VASP, 6 runs (123 atoms): 576 to 2,217 s each on 16 vCPUs (AMD EPYC, Intel Xeon).", "HSE06 levels in VASP, 4 runs (123 atoms): 368 to 613 s each on 16 vCPUs (AMD EPYC).", "r²SCAN optical spectrum in VASP, 4 runs (123 atoms): 284 to 437 s each on 16 vCPUs (AMD EPYC, Intel Xeon).", "r²SCAN response to a field in VASP (123 atoms): 2,533 s on 16 vCPUs (AMD EPYC).", "r²SCAN response to a field in VASP (again, by damped steps, as the Born charges had missed their sum rule) (123 atoms): 6,319 s on 16 vCPUs (AMD EPYC).", "r²SCAN+rVV10 force constants in VASP (123 atoms): 532 s on 16 vCPUs (AMD EPYC)."]}